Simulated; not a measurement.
{"formula": "LaMg3Zn3", "space_group": "P6_3/m", "property": "plasma frequency and Fermi velocity", "method": {"name": "r²SCAN", "program": "The DFT code and BoltzTraP2 26.3.1", "known_error": "In our tests on 28 metals, its plasma frequencies missed the measured ones by 13% in the median and were mostly too high, most of all in the magnets Fe and FeSn, at 1.7 and 2.6 times the measured."}, "notes": ["BoltzTraP2 interpolated the bands from 585 irreducible k-points. The sums over the Fermi surface are at 300 K, without spin–orbit coupling. The plasma frequency is Drude's, unscreened. All electrons are taken to have one mean free path λ, which isn't calculated. Correlations that make electrons heavier are left out."], "values": {"plasma_frequency_eV": 3.48, "rms_fermi_velocity_1e5_m_per_s": 4.18, "resistivity_times_mean_free_path_1e-16_ohm_m2": 19.2, "lowest_plasma_frequency_eV": 3.32, "highest_plasma_frequency_eV": 3.77, "resistivity_times_mean_free_path_along_best_axis_1e-16_ohm_m2": 15.5, "resistivity_times_mean_free_path_along_worst_axis_1e-16_ohm_m2": 21.7}, "structure": {"cell": {"a": 8.649, "c": 4.658}, "sites": [["La", "2c", "1/3", "2/3", 0.25], ["Mg", "6h", 0.2592, 0.0322, 0.25], ["Zn", "6h", 0.4673, 0.3973, 0.25]], "relaxed_in": "r²SCAN", "starting_structure": "a calculated one from the Alexandria database"}, "ground_state": {"method": "r²SCAN", "program": "dft", "energy_above_hull_meV_per_atom": 94, "magnetic_order": "none"}, "notes_on_the_results": {"notes": ["The plasma frequency is 3.32 eV in the ab plane and 3.77 along c, with a root mean square of 3.48. On their own k-mesh, these sums have 0.57 states per eV and atom at the Fermi level.", "The resistivity times λ is 21.7 × 10⁻¹⁶ Ω m² in the ab plane and 15.5 along c, with a harmonic mean of 19.2."]}, "run_times": {"this_property": ["r²SCAN single point with band energies, 7 runs (14 atoms, 225 k-points): from 5 s (bands at 48 k-points) to 23 s (bands at 320 k-points) on 16 vCPUs, summing to 1.7 min.", "BoltzTraP2, band interpolation and Boltzmann transport, 4 runs (14 atoms): from 4 s (6 bands, 48 irreducible k-points) to 8 s (6 bands, 585 irreducible k-points) on 4 vCPUs (AMD EPYC), summing to 22 s.", "Together these used 29 vCPU-minutes."]}}